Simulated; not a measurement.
{"formula": "LaMo2F11", "space_group": "Ibam", "property": "Bader charges", "method": {"name": "r²SCAN+U (U = 2.7 eV on Mo), with Bader's analysis of the density", "program": "our DFT code", "known_error": "In our tests on over 100 crystals, our DFT code's and VASP's mean charges of an element differed by 0.01 e in the median, and by about 0.3 e at most, in perchlorates, where our DFT code's match a calculation with all the electrons."}, "notes": ["A Bader charge is not an oxidation state: in a salt it's usually smaller, and in an alloy it also counts how the atoms share the space.", "Our own script averages the atoms' charges, and gives any maximum of the density on a bond between two like atoms of a non-metal or metalloid to those atoms.", "The remaining notes are on the crystal's structure and ground state.", "The gap in r²SCAN+U may be too narrow, but a U on Mo or W can also open a gap in a crystal that is really a metal.", "r²SCAN+U can choose the wrong magnetic order, or give one to a crystal that really has none."], "structure": {"cell": {"a": 7.6, "b": 9.888, "c": 11.204}, "sites": [["La", "4a", 0, 0, 0.25], ["Mo", "8j", 0.1353, 0.3205, 0], ["F", "4d", 0.5, 0, 0], ["F", "8j", 0.1348, 0.7179, 0], ["F", "16k", 0.0953, 0.1922, 0.1345], ["F", "16k", 0.2416, 0.0725, 0.3752]], "relaxed_in": "r²SCAN+U (U = 2.7 eV on Mo)", "starting_structure": "a calculated one from the Alexandria database"}, "values": {"mean_charges_e": {"La": 2.45, "Mo": 2.69, "F": -0.71}, "mean_basin_volumes_Å3": {"La": 17.6, "Mo": 10.5, "F": 14.3}}, "ground_state": {"method": "r²SCAN+U", "program": "our DFT code", "energy_above_hull_meV_per_atom": 8, "magnetic_order": "antiferromagnetic"}, "notes_on_the_results": {"notes": ["The basins leave out 7% of the cell, where the density is under 0.001 electrons per bohr³."]}, "run_times": {"this_property": ["Our DFT code, r²SCAN+U single point with Bader charges (28 atoms, 96 k-points, spin-polarised): 72 s on 16 vCPUs (AMD EPYC)."]}}